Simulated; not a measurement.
{"formula": "Mg2PtSi", "space_group": "P6_3/mmc", "property": "surface energy and work function", "of": {"face": "(1 0 -1 0)", "terminations": ["2 Si, with Mg2Pt at 1.23 Å beneath it as cut", "Mg2Pt, with Mg2Pt at 1.23 Å beneath it as cut"]}, "method": {"name": "r²SCAN on a slab", "program": "dft", "known_error": "In our r²SCAN tests, work functions were 0.2 eV too low on average and up to 0.7 (37 faces of 16 crystals), and five elements' mean surface energies within 21% of measurement; compounds' are untested."}, "notes": ["Those differ slightly, which adds to the error of any difference between the runs, and can by itself fail a check.", "The surface stress is rough: in our test on one face of a metal, it went from 0.8 to 1.9 N/m with the mesh and the thickness.", "The cut breaks 16.5 Mg–Si (2.84 Å), 11.0 Mg–Pt (2.84 Å), 8.2 Pt–Si (2.47 Å) and 5.5 Mg–Mg (2.86 Å) bonds per nm², for the two new faces together.", "The slab's two sides differ, so its energy and stress are their means, and any pair of numbers is in the order of the terminations.", "The slab is bare and stoichiometric. A learned potential (PET-OMat) chose its cut and starting positions, from which r²SCAN relaxed it, with its middle held. A reconstruction may have been missed, and no other thickness was tried.", "The values leave out spin–orbit coupling."], "caution": "Some of these results are doubtful; see the notes after them.", "structure": {"cell": {"a": 4.274, "c": 8.521}, "sites": [["Mg", "4f", "1/3", "2/3", 0.5848], ["Pt", "2c", "1/3", "2/3", 0.25], ["Si", "2b", 0, 0, 0.25]], "relaxed_in": "r²SCAN", "starting_structure": "a measured one from the Crystallography Open Database", "slab": {"atoms": 24, "thickness_A": 11.1, "surface_cell": {"a": 4.27, "b": 8.52, "gamma": 90.0}}}, "values": {"mean_surface_energy_J_per_m2": 1.28, "work_function_eV": [3.99, 3.64], "mean_tensile_surface_stress_averaged_over_directions_N_per_m": 1.1, "outer_atoms_move_out_from_slab_middle_A": [{"Si": {"least": -0.32, "greatest": -0.15}}, {"Mg": 0.0, "Pt": -0.31}]}, "ground_state": {"method": "r²SCAN", "program": "dft", "energy_above_hull_meV_per_atom": 0, "magnetic_order": "none"}, "notes_on_the_results": {"notes": ["Relaxing moves Mg atoms by up to 1.6 Å, so the values are of a face that has rearranged, and may no longer end as it was cut.", "Another cut of this face gives 1.15 J/m²."]}, "run_times": {"this_property": ["The learned potential PET-OMat, first guess at the structure, which DFT may not use (8 atoms): 8 s on 4 vCPUs (Intel Xeon).", "The learned potential PET-OMat, screening and relaxations of candidate slabs, 3 runs (at most 112 atoms): from 52 s (1 face) to 7.5 min (13 faces) on 16 vCPUs (AMD EPYC), summing to 9.3 min.", "r²SCAN relaxation in a fixed cell, 4 runs (cell with vacuum, 5 steps): from 10 s (16 atoms, 81 k-points) to 43 s (32 atoms, 36 k-points) on 16 vCPUs (AMD EPYC), summing to 1.9 min.", "r²SCAN single point (16 atoms, 169 k-points, cell with vacuum): 23 s on 4 vCPUs (AMD EPYC).", "r²SCAN single point, 3 runs (8 atoms): from 14 s (1,352 k-points) to 77 s (1,560 k-points) on 4 vCPUs (AMD EPYC), summing to 2.3 min.", "r²SCAN single point, 3 runs (cell with vacuum): from 26 s (24 atoms, 91 k-points) to 48 s (32 atoms, 78 k-points) on 16 vCPUs (AMD EPYC), summing to 1.8 min.", "Together these used 3.7 vCPU-hours.", "These runs were for 4 cuts of its faces together."]}}